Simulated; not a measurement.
{"formula": "Rb2CeU2Se6", "space_group": "C2/m", "property": "magnetic ground state among collinear orders", "method": {"name": "r²SCAN+rVV10", "program": "dft", "known_error": "On compounds of Ce, Yb and the actinides in our tests, it told rightly whether a magnet has a net moment or is an antiferromagnet in 29 of 41, and gave moments to 30 of 43 that have no magnetic order. Its competing phases and elements may have used any of our builds. Put on one zero, their energies agreed within 0.13 meV per atom in nine of ten, but about one magnetic run in fifty ended in another state."}, "notes": ["The moments are spins alone, and a site's is that within a sphere whose radius is about 0.4 of its atom's shortest bond.", "A label such as Se1 counts that element's sites, in the structure's order.", "The values with spin–orbit coupling rest on a further run, with no atom moved and the spins started along c. All the others leave it out. A small change in Ce's spin doesn't show that the coupling matters little.", "r²SCAN leaves the 4f electron of trivalent Ce at the Fermi level, which can make an insulator a metal. A partly filled 4f shell has several states in r²SCAN, and a calculation can end in one that is up to 0.1 eV per atom above the lowest.", "A partly filled 5f shell has several states in r²SCAN, and a calculation can end in one that is up to 0.1 eV per atom above the lowest, with another gap and another ranking of the magnetic orders.", "The moments on uranium are the spins alone, without the orbital moment, which opposes the spin and is usually as large or larger. The real moments on uranium, and their order, may be quite different, or they may vanish.", "r²SCAN puts the filled 5f levels of uranium too high and the empty ones too low, so the real gap may be much wider than r²SCAN's.", "The moment on Ce is the spin alone, without the orbital moment, which opposes the spin and is usually larger."], "caution": "Some of these results are doubtful; see the notes after them.", "values": {"magnetic_order": "ferromagnetic", "kind_of_order_is_decided_in_this_method": false, "net_moment_μB_per_formula_unit": 6.0, "magnetisation_T": 0.18, "site_moments_μB": {"Ce": 1.03, "U": 2.35, "Se1": -0.06, "Se2": -0.05}, "with_spin_orbit": {"sizes_of_spin_moments_μB": {"Ce": 1.02, "U": 2.21}, "net_spin_moment_μB_per_formula_unit": 5.76}, "without_it_on_the_same_k_points": {"sizes_of_spin_moments_μB": {"Ce": 1.03, "U": 2.35}, "net_spin_moment_μB_per_formula_unit": 6.0}, "list_of_orders_from_another_structure_or_filling": [{"order": "spins opposed in half of the U–U pairs at 4.27 Å and none at 4.28 Å", "energy_meV_per_magnetic_atom": -16.4}, {"order": "spins opposed in half of the U–U pairs at 4.27 Å, all at 4.28 Å and all of the Ce–Ce pairs at 8.37 Å", "energy_meV_per_magnetic_atom": -9.7}, {"order": "spins opposed in half of the U–U pairs at 4.27 Å, all at 4.28 Å and none of the Ce–Ce pairs at 8.37 Å", "energy_meV_per_magnetic_atom": -8.9}, {"order": "parallel spins", "energy_meV_per_magnetic_atom": 0}, {"order": "spins opposed in all of the U–U pairs at 4.27 Å and none at 4.28 Å", "energy_meV_per_magnetic_atom": 16.1}]}, "structure": {"cell": {"a": 7.432, "b": 12.823, "c": 8.357, "beta": 106.97}, "sites": [["Rb", "4g", 0, 0.1646, 0], ["Ce", "2c", 0, 0, 0.5], ["U", "4h", 0, 0.3339, 0.5], ["Se", "4i", 0.2782, 0, 0.3044], ["Se", "8j", 0.2325, 0.1721, 0.6964]], "relaxed_in": "r²SCAN+rVV10", "starting_structure": "a calculated one from the Alexandria database"}, "ground_state": {"method": "r²SCAN+rVV10", "program": "dft", "energy_above_hull_meV_per_atom": 11}, "notes_on_the_results": {"notes": ["By their coarse meshes of k-points, the list's energies can be several meV off.", "The runs in the list of orders had another structure, spin state or filling of the orbitals than the ground state, so their energies don't measure the coupling of its spins.", "The magnetic order is undecided, since an order that lay near or below parallel spins in rougher runs has no final run on this structure. The values are for the lowest that has one.", "This is the lowest state found from 16 collinear starts. The list's distances and energies, per Ce or U atom, are from rougher runs with fewer k-points, on the structure to which parallel spins first relaxed. With the two compared states relaxed and with the full k-points, the best other state lies 7.7 meV per Ce or U atom higher. The list leaves out further states, from 0.0 up.", "Parallel spins gain 24 meV per Ce or U atom in another structure, to which an opposed order led. Much of that gain may come from another filling of the f orbitals, and not from the atoms' moves.", "Another order, which lay 9.7 meV per Ce or U atom below parallel spins in the rougher runs, has no final run on this state's structure. So their lead may be smaller."]}}